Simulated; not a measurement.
{"formula": "Cu2NiGaS4", "space_group": "I-42m", "property": "orbital make-up of the electronic states", "method": {"name": "r²SCAN, with Löwdin's projections of the states", "program": "our DFT code", "known_error": "In our tests on 61 crystals, our DFT code and VASP agreed within 0.05 eV on a centre and 1 point on a share nine times in ten, but another choice of orbitals often changes a share by 10 to 60% of itself, and typically moves a centre by 0.1 eV, or by 0.3 for an early metal's d and 0.7 for a metal's p."}, "notes": ["Our DFT code projects the states on free atoms' orbitals, made orthogonal by Löwdin's method, and our own script averages over energy, so counts and shares are approximate.", "A shell's centre is the mean energy of the middle 80% of its filled states, over all its element's atoms, and its marks are the means around their 10% and 90% points. Its count includes its share of the bonds, so a formally empty shell has one too.", "Energies are from the Fermi level, and states are counted down to −12 eV, or −17 for Ga 4s, Ga 4p and S 3p. A shell may have gaps between its marks, so its centre is a mean and needn't be a level. Weight in a distant band can pull a mark far out, and the centre too.", "Densities of states are of both spins, and are converged to about 5%, except beside narrow peaks and in dips. Those at the Fermi level are averaged over about 0.1 eV, so beside a steep edge they take in its tail.", "The rest of the states lies in shells that aren't named, such as most elements' outer s, or in no orbital, as between the atoms. Most metals' empty p shells aren't projected on, so their neighbours' counts and shares take in part of that weight.", "The remaining notes are on the crystal's structure and ground state.", "Without a U, r²SCAN can turn an insulating sulfide or selenide with moments into a metal, as r²SCAN did GaV₄S₈ in our tests, though most such metals had no gap in HSE06 either.", "r²SCAN can give a metal moments that are too large, or that the real one lacks, and can choose the wrong order."], "caution": "The crystal's structure or ground state is in some doubt; see the notes after the results.", "values": {"filled_shells": {"Cu 3d": {"electrons_per_atom": 9.6, "centre_eV": -2.31, "lower_mark_eV": -4.2, "upper_mark_eV": -0.9}, "Ni 3d": {"electrons_per_atom": 8.5, "centre_eV": -2.67, "lower_mark_eV": -4.8, "upper_mark_eV": -0.9}, "Ga 4s": {"electrons_per_atom": 1.0, "centre_eV": -8.41, "lower_mark_eV": -14.4, "upper_mark_eV": -3.8}, "Ga 4p": {"electrons_per_atom": 1.7, "centre_eV": null, "lower_mark_eV": null, "upper_mark_eV": -1.8}, "S 3p": {"electrons_per_atom": 4.8, "centre_eV": -3.91, "lower_mark_eV": -6.1, "upper_mark_eV": -0.8}}, "states_at_the_fermi_level_per_eV_per_atom": 0.37, "mean_states_per_eV_per_atom_in_ranges_from_the_fermi_level": {"−1.5 to 0 eV": 0.85, "−0.3 to 0 eV": 0.45, "0 to 0.3 eV": 0.39, "0 to 1.5 eV": 0.25}, "shares_at_the_fermi_level_percent": {"S 3p": 45, "Cu 3d": 25, "Ni 3d": 24, "Ga 4p": 1, "the rest": 5}, "states_at_the_fermi_level_per_eV_per_atom_of_its_element": {"Cu 3d": 0.36, "Ni 3d": 0.72, "Ga 4s": 0.009, "Ga 4p": 0.036, "S 3p": 0.33}}, "structure": {"cell": {"a": 5.228, "c": 10.457}, "sites": [["Cu", "4d", 0, 0.5, 0.25], ["Ni", "2a", 0, 0, 0], ["Ga", "2b", 0, 0, 0.5], ["S", "8i", 0.245, 0.245, 0.1246]], "relaxed_in": "r²SCAN", "starting_structure": "a calculated one from the Alexandria database"}, "ground_state": {"method": "r²SCAN", "program": "our DFT code", "energy_above_hull_meV_per_atom": 27, "magnetic_order": "antiferromagnetic"}, "notes_on_the_results": {"notes": ["Part of Ga 4p lies far down, among the s bands, which pull its lower mark down to −13.7 eV, and can pull its centre too, which comes out at −7.07 eV, so neither is given as a value.", "Within 1.5 eV of the Fermi level the density of states, per eV and atom and averaged over about 0.1 eV, is highest (1.16) at −1.45 eV. It stays above half of that from −2.83 to −0.23 eV, which reaches beyond those 1.5 eV. Within 1.5 eV of the Fermi level it is lowest (0.000) at the upper end of that range.", "The remaining notes are on the crystal's structure and ground state.", "In its magnetic order, a distortion shifts atoms by up to 0.09 Å, which is averaged out in the structure that is given."]}, "run_times": {"this_property": ["Our DFT code, r²SCAN single point with density of states (32 atoms, 147 k-points, 1,014-point k-mesh for the density of states, spin-polarised): 9.9 min on 16 vCPUs (AMD EPYC)."]}}